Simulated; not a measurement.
{"formula": "Gd4ZrO4Se4", "space_group": "C2/m", "property": "electric field gradients and quadrupole couplings", "method": {"name": "r²SCAN", "program": "dft", "known_error": "In our tests on 74 crystals, none a known magnet or with a U, 83 quadrupole couplings lay typically 10% from the measured ones, but small ones can be far off, and in four salts with nearly degenerate d orbitals Fe's Mössbauer splittings were mostly 1.6 to 3 times too large."}, "notes": ["The gradients are for atoms at rest. Vzz is the tensor's principal value of largest size. A coupling is the size of eQVzz/h, for the isotope's tabulated quadrupole moment Q (Stone, IAEA, INDC(NDS)-0833, 2021). A site's number counts its element's sites in the structure's order.", "Spin–orbit coupling is left out, which can move the gradients at and beside Gd. In our tests it moved some heavy elements' by next to nothing, and Bi's in Bi₂Se₃ by over half.", "The gradient at Gd1 and Gd2 is less sure than the known error says: in our tests on three metals, Gd's was 0.4 to 1.6 times the measured one.", "The gradients are those of the magnetic state, whose order, uneven filling of the orbitals or slight distortion can give a site a gradient or an asymmetry that the structure's symmetry forbids. Where it makes a site's atoms differ, the largest is given. An NQR line leaves out the hyperfine field of that order, which would split it.", "The remaining notes are on the crystal's structure and ground state.", "The gap in r²SCAN is typically 20 to 30% too narrow, by our tests.", "r²SCAN can choose the wrong magnetic order, or give one to a crystal that really has none."], "caution": "Some of these results are doubtful; see the notes after them.", "values": {"sites": {"Gd1": {"Vzz_1e21_V_per_m2": 11.0, "asymmetry": 0.87, "isotope": "155Gd", "quadrupole_coupling_size_MHz": 337, "highest_NQR_line_MHz": 189}, "Gd2": {"Vzz_1e21_V_per_m2": 19.8, "asymmetry": 0.06, "isotope": "155Gd", "quadrupole_coupling_size_MHz": 609, "highest_NQR_line_MHz": 305}, "Zr": {"Vzz_1e21_V_per_m2": -18.7, "asymmetry": 0.1, "isotope": "91Zr", "quadrupole_coupling_size_MHz": 79.5, "highest_NQR_line_MHz": 23.8}, "O1": {"Vzz_1e21_V_per_m2": -1.49, "asymmetry": 0.32, "Vzz_axis": "at 18° to its shortest bond (to Zr)", "isotope": "17O", "quadrupole_coupling_size_MHz": 0.922, "highest_NQR_line_MHz": 0.271}, "O2": {"Vzz_1e21_V_per_m2": 0.95, "asymmetry": 0.48, "Vzz_axis": "at 58° to its shortest bond (to Gd)", "isotope": "17O", "quadrupole_coupling_size_MHz": 0.591, "highest_NQR_line_MHz": 0.17}, "Se1": {"Vzz_1e21_V_per_m2": 3.99, "asymmetry": 0.21}, "Se2": {"Vzz_1e21_V_per_m2": -4.28, "asymmetry": 0.37}}}, "structure": {"cell": {"a": 15.833, "b": 3.799, "c": 9.91, "beta": 117.1}, "sites": [["Gd", "4i", 0.2249, 0, 0.3317], ["Gd", "4i", 0.4735, 0, 0.6639], ["Zr", "2a", 0, 0, 0], ["O", "4i", 0.0542, 0, 0.2315], ["O", "4i", 0.3161, 0, 0.5881], ["Se", "4i", 0.1155, 0, 0.6294], ["Se", "4i", 0.3727, 0, 0.982]], "relaxed_in": "r²SCAN", "starting_structure": "a calculated one from the Open Quantum Materials Database"}, "ground_state": {"method": "r²SCAN", "program": "dft", "energy_above_hull_meV_per_atom": 19, "magnetic_order": "antiferromagnetic", "kind_of_order_is_decided_in_this_method": false}, "notes_on_the_results": {"notes": ["By Löwdin's projections, O1's p orbital along the axis of Vzz holds 1.67 electrons, and the two across it 1.64 each on average; O2's p orbital along the axis of Vzz holds 1.64 electrons, and the two across it 1.65 each on average. These counts move charge from anions to cations, so they compare only between sites with like neighbours, and to about 0.03 electron. In our tests an imbalance of under 0.2 electron followed the gradient poorly.", "Where the asymmetry is near 1, Vzz's sign and axis say little.", "The remaining notes are on the crystal's structure and ground state.", "The magnetic order is undecided, since the lowest states are too close to rank with confidence."]}, "run_times": {"this_property": ["r²SCAN single point with electric field gradients (26 atoms, 72 k-points, spin-polarised): 79 s on 16 vCPUs (Intel Xeon).", "r²SCAN single point (26 atoms, 72 k-points, spin-polarised): 1.7 min on 16 vCPUs (Intel Xeon).", "Together these used 48 vCPU-minutes."]}}